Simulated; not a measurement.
{"formula": "Ca2(CN2)I2", "space_group": "C2/m", "property": "refractive index and optical absorption", "method": {"name": "r²SCAN+rVV10 by independent particles, moved to HSE06's gap, without excitons, local fields, phonons or spin–orbit coupling", "program": "dft", "known_error": "In our tests on 54 crystals with direct gaps over 1.2 eV, it missed the refractive index measured below the gap by 3% on average, while Abbe numbers were about a quarter too high, and absorption near the edge was often only half the measured."}, "notes": ["Local fields would lower the index and the absorption most for light polarised perpendicular to its layers. In our tests on four layered semiconductors, that index less the one within the layers was 0.2 to 0.6 too high, so a large birefringence may be half the real one, and a small one many times too small or of the wrong sign. If p, d or f levels of I form a band edge, spin–orbit coupling mixes them, which can brighten a weak or forbidden transition, though not one that parity forbids, and can shrink the spread between polarisations.", "The onsets rest on HSE06's gap, which is too narrow in such halides, and leave out excitons, which lower a real edge and so take back part of that error. In our tests on five, that gap lay from 1.5 eV under the measured edge of absorption to 0.3 above it.", "Coordinates of k are in the reciprocal axes of the conventional cell.", "The remaining notes are on the crystal's structure and ground state.", "The gap in r²SCAN+rVV10 is typically 20 to 30% too narrow, by our tests.", "With spin–orbit coupling a gap in r²SCAN+rVV10 is usually too narrow, so it needn't be nearer the real one than the gap without."], "caution": "Some of these results are doubtful; see the notes after them.", "structure": {"cell": {"a": 9.264, "b": 4.097, "c": 9.392, "beta": 95.88}, "sites": [["Ca", "4i", 0.3102, 0, 0.1622], ["C", "2a", 0, 0, 0], ["N", "4i", 0.1226, 0, 0.9613], ["I", "4i", 0.373, 0, 0.675]], "relaxed_in": "r²SCAN+rVV10", "starting_structure": "a calculated one, made by putting other elements into a structure from the Materials Project or the Crystallography Open Database and relaxing it with the learned potential PET-OMat"}, "values": {"refractive_index_at_long_wavelengths": 1.9, "electronic_permittivity": 3.62, "refractive_index_at_589_nm": 1.95, "refractive_index_at_589_nm_by_polarisation": {"at 20° from c": 1.86, "along b": 1.88, "at 14° from a": 2.11}, "birefringence_at_long_wavelengths": 0.231, "birefringence_at_589_nm": 0.252, "abbe_number": 27, "onset_of_direct_absorption_at_1_per_μm_eV": 5.1, "onset_above_band_gap_eV": 0.16, "onset_of_direct_absorption_at_10_per_μm_eV": 5.65, "direct_absorption_at_589_nm_per_μm": 0, "efficiency_of_an_ideal_solar_cell_0.5_μm_thick_by_direct_absorption_percent": 0.0}, "ground_state": {"method": "r²SCAN+rVV10", "program": "dft", "energy_above_hull_meV_per_atom": 12, "magnetic_order": "none"}, "notes_on_the_results": {"notes": ["Every transition is moved up by 0.65 eV, which makes the least direct gap 4.99 eV, as in HSE06. The band gap in HSE06 is 4.94 eV, and without phonons nothing is absorbed between the two.", "The transition across r²SCAN+rVV10's least direct gap, at a point near k = (0.02, 0, −0.11), is weak: its Kane energy 2|p|²/m is 0.16 eV, as a mean over polarisations. The first transition at that point whose mean Kane energy is 1 eV or more lies 0.21 eV higher.", "Some polarisation reaches 1 per μm at 5.06 eV, and at 5.56 eV all of them do, a spread of 0.50 eV. The first polarisation lies along b and the last at 29° from a, 90° apart.", "Up to 12 eV, the mean ε₂, smoothed by 0.1 eV, has peaks of 6.7 at 6.3 eV, 6.8 at 7.0 eV and 5.5 at 8.2 eV.", "Spin–orbit coupling, which is left out, narrows the least direct gap by 0.18 eV, and may move the onsets by as much."]}, "run_times": {"this_property": ["HSE06 single point with band energies (7 atoms, 30 k-points, bands at 8 k-points): 6 s on 16 vCPUs (AMD EPYC).", "r²SCAN+rVV10 single point with independent-particle optics (7 atoms, 96 k-points, 48-point k-mesh for the optics, 77 bands, k·p interpolation between the k-points): 46 s on 4 vCPUs (Intel Xeon).", "r²SCAN+rVV10 single point with independent-particle optics (7 atoms, 96 k-points, 1 k-point for the optics, 27 empty bands): 21 s on 4 vCPUs (Intel Xeon).", "Together these used 6.1 vCPU-minutes."]}}